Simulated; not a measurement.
{"formula": "FeRuRh3", "space_group": "P2_1/m", "property": "electric field gradients and quadrupole couplings", "method": {"name": "r²SCAN", "program": "dft", "known_error": "In our tests on 74 crystals, none a known magnet or with a U, 83 quadrupole couplings lay typically 10% from the measured ones, but small ones can be far off, and in four salts with nearly degenerate d orbitals Fe's Mössbauer splittings were mostly 1.6 to 3 times too large."}, "notes": ["The gradients are for atoms at rest. Vzz is the tensor's principal value of largest size. A coupling is the size of eQVzz/h, for the isotope's tabulated quadrupole moment Q (Stone, IAEA, INDC(NDS)-0833, 2021). A site's number counts its element's sites in the structure's order.", "The gradients are those of the magnetic state, whose order, uneven filling of the orbitals or slight distortion can give a site a gradient or an asymmetry that the structure's symmetry forbids. Where it makes a site's atoms differ, the largest is given. An NQR line leaves out the hyperfine field of that order, which would split it.", "The remaining notes are on the crystal's structure and ground state.", "r²SCAN puts the magnetic metals Cr, Fe and Co too low in energy beside many of their compounds, so one that has been made can seem unstable, most of all where that element is among its competing phases.", "r²SCAN can give a metal moments that are too large, or that the real one lacks, and can choose the wrong order."], "caution": "Some of these results are doubtful; see the notes after them.", "structure": {"cell": {"a": 5.944, "b": 3.777, "c": 5.994, "beta": 90.03}, "sites": [["Fe", "2e", 0.2517, 0.25, 0.2503], ["Ru", "2e", 0.8582, 0.25, 0.0524], ["Rh", "2e", 0.048, 0.25, 0.6536], ["Rh", "2e", 0.4529, 0.25, 0.8537], ["Rh", "2e", 0.6482, 0.25, 0.4474]], "relaxed_in": "r²SCAN", "starting_structure": "a calculated one from the Alexandria database"}, "values": {"sites": {"Fe": {"Vzz_1e21_V_per_m2": 0.8, "asymmetry": 0.6}, "Ru": {"Vzz_1e21_V_per_m2": 0.63, "asymmetry": 0.41, "Vzz_axis": "along its bonds to Fe and Rh", "isotope": "101Ru", "quadrupole_coupling_size_MHz": 7.03, "highest_NQR_line_MHz": 2.04}, "Rh1": {"Vzz_1e21_V_per_m2": -1.96, "asymmetry": 0.24}, "Rh2": {"Vzz_1e21_V_per_m2": -2.05, "asymmetry": 0.95}, "Rh3": {"Vzz_1e21_V_per_m2": -0.88, "asymmetry": 0.73}}}, "ground_state": {"method": "r²SCAN", "program": "dft", "energy_above_hull_meV_per_atom": 77, "magnetic_order": "antiferromagnetic"}, "notes_on_the_results": {"notes": ["By Löwdin's projections, Ru's d orbitals hold 7.24 electrons, and dxy + dx²−y² − (dxz + dyz)/2 − dz² is −0.03, with z along the axis of Vzz. These counts move charge from anions to cations, so they compare only between sites with like neighbours, and to about 0.03 electron. A positive imbalance makes Vzz more positive, but uneven p orbitals, which aren't counted, often outweigh it.", "At Fe, Rh1, Rh2 and Rh3, a coarser mesh of k-points may change the gradient by up to a quarter, or by 0.04 × 10²¹ V/m² where it is small.", "Where the asymmetry is near 1, Vzz's sign and axis say little."]}, "run_times": {"this_property": ["r²SCAN single point with electric field gradients, 2 runs (20 atoms, spin-polarised): 68 s (330 k-points) and 3.3 min (704 k-points) on 16 vCPUs (Intel Xeon).", "r²SCAN single point (20 atoms, 330 k-points, spin-polarised): 2.7 min on 16 vCPUs (Intel Xeon).", "Together these used 1.9 vCPU-hours."]}}